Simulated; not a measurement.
{"formula": "Ca2YNi4Ga2", "space_group": "C2/m", "property": "orbital make-up of the electronic states", "method": {"name": "r²SCAN, with Löwdin's projections of the states", "program": "our DFT code", "known_error": "In our tests on 61 crystals, our DFT code and VASP agreed within 0.05 eV on a centre and 1 point on a share nine times in ten, but another choice of orbitals often changes a share by 10 to 60% of itself, and typically moves a centre by 0.1 eV, or by 0.3 for an early metal's d and 0.7 for a metal's p."}, "notes": ["Our DFT code projects the states on free atoms' orbitals, made orthogonal by Löwdin's method, and our own script averages over energy, so counts and shares are approximate.", "A shell's centre is the mean energy of the middle 80% of its filled states, over all its element's atoms, and its marks are the means around their 10% and 90% points. Its count includes its share of the bonds, so a formally empty shell has one too.", "Energies are from the Fermi level, and states are counted down to −12 eV, or −17 for Y 4d, Ga 4s and Ga 4p. A shell may have gaps between its marks, so its centre is a mean and needn't be a level. Weight in a distant band can pull a mark far out, and the centre too.", "Densities of states are of both spins, and are converged to about 5%, except beside narrow peaks and in dips. Those at the Fermi level are averaged over about 0.1 eV, so beside a steep edge they take in its tail.", "The rest of the states lies in shells that aren't named, such as most elements' outer s, or in no orbital, as between the atoms. Most metals' empty p shells aren't projected on, so their neighbours' counts and shares take in part of that weight.", "The empty d shell of Ca is projected on for the shares, and not for the counts.", "The d shells of Ca and Y are wide enough to take in part of the neighbours' states, so their weight in the filled states and at the Fermi level can be too high."], "values": {"filled_shells": {"Y 4d": {"electrons_per_atom": 2.0, "centre_eV": -2.35, "lower_mark_eV": -5.9, "upper_mark_eV": -0.4}, "Ni 3d": {"electrons_per_atom": 9.0, "centre_eV": -1.77, "lower_mark_eV": -2.9, "upper_mark_eV": -0.9}, "Ga 4s": {"electrons_per_atom": 1.4, "centre_eV": -6.9, "lower_mark_eV": -8.4, "upper_mark_eV": -2.6}, "Ga 4p": {"electrons_per_atom": 2.8, "centre_eV": -2.78, "lower_mark_eV": -4.6, "upper_mark_eV": -0.4}}, "states_at_the_fermi_level_per_eV_per_atom": 0.62, "mean_states_per_eV_per_atom_in_ranges_from_the_fermi_level": {"−1.5 to 0 eV": 1.23, "−0.3 to 0 eV": 0.62, "0 to 0.3 eV": 0.56, "0 to 1.5 eV": 0.61}, "shares_at_the_fermi_level_percent": {"Ni 3d": 38, "Ga 4p": 22, "Y 4d": 12, "Ca 3d": 11, "Ga 4s": 1, "the rest": 15}, "states_at_the_fermi_level_per_eV_per_atom_of_its_element": {"Ca 3d": 0.32, "Y 4d": 0.65, "Ni 3d": 0.54, "Ga 4s": 0.041, "Ga 4p": 0.63}}, "structure": {"cell": {"a": 9.862, "b": 4.099, "c": 8.155, "beta": 100.8}, "sites": [["Ca", "4i", 0.3746, 0, 0.6159], ["Y", "2a", 0, 0, 0], ["Ni", "4i", 0.0853, 0, 0.6454], ["Ni", "4i", 0.2631, 0, 0.9165], ["Ga", "4i", 0.3216, 0, 0.2174]], "relaxed_in": "r²SCAN", "starting_structure": "a calculated one from the Open Quantum Materials Database"}, "ground_state": {"method": "r²SCAN", "program": "our DFT code", "energy_above_hull_meV_per_atom": 48, "magnetic_order": "none"}, "notes_on_the_results": {"notes": ["Within 1.5 eV of the Fermi level the density of states, per eV and atom and averaged over about 0.1 eV, is highest (3.60) at the lower end of that range. Within 1.5 eV of the Fermi level it is lowest (0.51) at +1.40 eV."]}, "run_times": {"this_property": ["Our DFT code, r²SCAN single point with density of states, 2 runs (9 atoms, 500 k-points, 2,312-point k-mesh for the density of states): 38 to 59 s each on 16 vCPUs (AMD EPYC).", "Of these, the runs added for the analysis of the shells (methods run: r²SCAN) used 10 vCPU-minutes.", "Of these, the runs added for the analysis of the Fermi level (methods run: r²SCAN) used 16 vCPU-minutes.", "A calculation may also rest on runs that weren't added for it."]}}